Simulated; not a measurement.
{"formula": "LiBaTe2", "space_group": "P4/nmm", "property": "relaxed structure and formation energy", "method": {"name": "r²SCAN+rVV10", "program": "dft"}, "notes": ["A learned potential took the relaxation's first steps, and DFT finished it. No distortion of lower symmetry was looked for, except any that an order of spins or orbitals brings, so the crystal may be unstable against one.", "The values with spin–orbit coupling rest on a further run, with no atom moved. All the others leave it out.", "The hull is built from a list of measured and predicted phases of these elements, in the same method. Most of those were relaxed by a learned potential and then loosely by DFT, which in a few left the potential's cell as it was.", "The states at the Fermi level are averaged over about 0.1 eV.", "A label such as Te1 counts that element's sites, in the structure's order.", "The formation energy is relative to bcc Li, bcc Ba and trigonal Te.", "Our list of phases has no other structure of this formula, so none was compared."], "structure": {"origin_choice": 2, "cell": {"a": 4.697, "c": 11.368}, "sites": [["Li", "2a", 0.75, 0.25, 0], ["Ba", "2c", 0.25, 0.25, 0.2747], ["Te", "2b", 0.75, 0.25, 0.5], ["Te", "2c", 0.25, 0.25, 0.862]], "relaxed_in": "r²SCAN+rVV10", "before_relaxation": {"source": "a calculated one from the Alexandria database", "space_group": "P4/nmm", "origin_choice": 2, "cell": {"a": 4.725, "c": 11.591}, "sites": [["Li", "2a", 0.75, 0.25, 0], ["Ba", "2c", 0.25, 0.25, 0.2758], ["Te", "2b", 0.75, 0.25, 0.5], ["Te", "2c", 0.25, 0.25, 0.8626]]}}, "values": {"formation_energy_eV_per_atom": -1.467, "energy_above_hull_meV_per_atom": 41, "cohesive_energy_eV_per_atom": 3.68, "band_gap_eV": 0.0, "states_at_fermi_level_per_eV_per_atom": 0.12, "unenhanced_sommerfeld_coefficient_mJ_per_K2_per_mol_of_atoms": 0.28, "density_g_per_cm3": 5.29, "volume_Å3_per_atom": 31.35, "magnetic_order": "none", "formation_energy_with_spin_orbit_eV_per_atom": -1.463, "band_gap_with_spin_orbit_eV": 0.0, "states_at_fermi_level_with_spin_orbit_per_eV_per_atom": 0.12, "dimensions_of_bonding": 3, "is_polar": false, "nearest_neighbours_Å": {"Li–Te": 2.82, "Te–Te": 3.32, "Ba–Te": 3.47}, "neighbours": {"Li": "4 Te at 2.82 Å [LiTe₄ tetrahedron]", "Ba": "8 Te (4 at 3.47 and 4 at 3.67 Å)", "Te1": "4 Te at 3.32 Å and 4 Ba at 3.47 Å", "Te2": "4 Li at 2.82 Å and 4 Ba at 3.67 Å"}, "shortest_distances_of_other_pairs_Å": {"Li–Li": 3.32, "Li–Ba": 3.91}, "lowest_mixture_of_other_formulas": [{"formula": "BaTe2", "space_group": "I4/mcm", "share_of_atoms": 0.375, "formation_energy_eV_per_atom": -1.433, "structure_is_from": "the Materials Project"}, {"formula": "Li2Te", "space_group": "Fm-3m", "share_of_atoms": 0.375, "formation_energy_eV_per_atom": -1.178, "structure_is_from": "the Materials Project"}, {"formula": "BaTe", "space_group": "Fm-3m", "share_of_atoms": 0.25, "formation_energy_eV_per_atom": -2.114, "structure_is_from": "the Materials Project"}], "energy_above_that_mixture_meV_per_atom": 41}, "notes_on_the_results": {"notes": ["Through its 4 Te, Li shares edges with 4 Li and 4 Ba, and corners with 4 Li (Li–Te–Li 113°) and 8 Ba. Through its 8 Te, Ba shares faces with 4 Ba, edges with 4 Li and 4 Ba, and corners with 8 Li and 4 Ba.", "The relaxed crystal is itself among the listed phases, one from Alexandria.", "No moments survive from a start with parallel spins. The first, coarse run had moments, which died in the relaxation."], "on_the_method": {"known_error": "On compounds with a large volume per atom in our tests, it missed measured formation enthalpies by 0.06 eV per atom and volumes by 1.7% on average. Its competing phases and elements may have used any of our builds. Put on one zero, their energies agreed within 0.13 meV per atom in nine of ten, but about one magnetic run in fifty ended in another state."}}, "run_times": {"relaxation_and_ground_state": ["The learned potential PET-MAD, first guess at the structure, which DFT may not use (8 atoms): 17 s on 4 vCPUs (AMD EPYC).", "r²SCAN+rVV10 single point, 3 runs (8 atoms): from 8 s (128 k-points, light settings) to 14 s (128 k-points, spin-polarised, light settings) on 4 vCPUs (Intel Xeon), summing to 31 s.", "r²SCAN+rVV10 single point (8 atoms, 384 k-points): 2 s on one H100 GPU.", "r²SCAN+rVV10 relaxation, 2 runs (8 atoms): 12 s (384 k-points, 4 steps) and 29 s (144 k-points, spin-polarised, 5 steps) on 4 vCPUs.", "r²SCAN+rVV10 relaxation (8 atoms, 144 k-points, spin-polarised, 5 steps): 7 s on 16 vCPUs (AMD EPYC).", "r²SCAN+rVV10 single point with band energies (8 atoms, 196 k-points, bands at 101 k-points): 10 s on 4 vCPUs (AMD EPYC 9R45).", "r²SCAN+rVV10 single point with density of states (8 atoms, 72 k-points, 576-point k-mesh for the density of states): 22 s on 4 vCPUs (Intel Xeon 6975P-C).", "r²SCAN+rVV10+SOC single point with density of states (8 atoms, 72 k-points, 576-point k-mesh for the density of states): 4 s on one H100 GPU.", "Together these used 9.9 vCPU-minutes and 6 s of an H100."]}}